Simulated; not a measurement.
{"formula": "KBrCl", "space_group": "C2/m", "property": "band gap under pressure", "method": {"name": "r²SCAN+rVV10, from cells of slightly less and more volume with the shape and atoms relaxed, at 0 K", "program": "dft", "known_error": "In our tests of r²SCAN on nine mostly stiff crystals without moments, the gap's dE/d ln V was on average 1.0 eV from the measured one and its dE/dP 7 meV per GPa, though a soft crystal's error per GPa can be many times that."}, "notes": ["The remaining notes are on the crystal's structure and ground state.", "The gap of a halide in r²SCAN+rVV10 is typically 25 to 35% too narrow, by our tests."], "caution": "Some of these results are doubtful; see the notes after them.", "structure": {"cell": {"a": 20.871, "b": 4.337, "c": 4.351, "beta": 92.08}, "sites": [["K", "4i", 0.165, 0, 0.2319], ["Br", "4i", 0.4464, 0, 0.0919], ["Cl", "4i", 0.3149, 0, 0.2712]], "relaxed_in": "r²SCAN+rVV10", "starting_structure": "a calculated one from the Alexandria database"}, "values": {"gap_slope_with_pressure_meV_per_GPa": 36.3, "gap_slope_with_log_volume_eV": -0.54, "least_direct_gap_slope_with_log_volume_eV": -0.54, "hydrostatic_bulk_modulus_GPa": 14.8}, "ground_state": {"method": "r²SCAN+rVV10", "program": "dft", "energy_above_hull_meV_per_atom": 16, "band_gap_eV": 2.68, "magnetic_order": "none"}, "notes_on_the_results": {"notes": ["With 2% less and more volume (steps of 0.02 in ln V), and the shape and atoms relaxed, the pressure changes by +0.31 and −0.28 GPa, which is a bulk modulus of 14.8 GPa. Each 1% of volume changes a by 0.27%, b by 0.32% and c by 0.42%, and the angles too.", "The r²SCAN+rVV10 gap changes by +12 meV when squeezed and by −9 meV when stretched, so dE/d ln V is −0.54 eV and dE/dP is 36.3 meV per GPa.", "The gap stays direct, so the least direct gap has nearly the same slope.", "A slope of under 1 eV in the volume is within the method's error, so even its sign is unsure."]}, "run_times": {"this_property": ["r²SCAN+rVV10 relaxation in a fixed cell, 7 runs (6 atoms, 200 k-points): from 8 s (1 step) to 36 s (4 steps) on 16 vCPUs (Intel Xeon), summing to 99 s.", "r²SCAN+rVV10 single point with band energies, 3 runs (6 atoms, 60 k-points, bands at 44 k-points): 12 to 13 s each on 4 vCPUs (Intel Xeon), summing to 37 s.", "Together these used 29 vCPU-minutes."]}}